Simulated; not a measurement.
{"formula": "CaWO4", "space_group": "Cmc2_1", "property": "band gap", "method": {"name": "HSE06, without phonons or spin–orbit coupling, but for the values that name the coupling", "program": "dft", "known_error": "In our tests on 25 oxides of early transition metals to which it gave 2 to 4 eV, HSE06 missed the measured gap, mostly an edge of absorption, by 0.4 eV on average, and was usually too wide."}, "notes": ["HSE06's band edges were sought on its k-mesh, at points where the ground state's bands lie at or near their edges, and where its own levels pointed to a narrower gap. So a place that symmetry doesn't fix is usually taken from those bands, and is only rough.", "The change that spin–orbit coupling makes to the gap is from HSE06 made self-consistent with it.", "Coordinates of k are in the reciprocal axes of the conventional cell."], "caution": "The crystal's structure or ground state is in some doubt; see the notes after the results.", "structure": {"cell": {"a": 3.822, "b": 14.762, "c": 5.465}, "sites": [["Ca", "4a", 0, 0.1806, 0], ["W", "4a", 0, 0.4105, 0.0505], ["O", "4a", 0, 0.0865, 0.5879], ["O", "4a", 0, 0.3059, 0.2566], ["O", "4a", 0, 0.3418, 0.7792], ["O", "4a", 0, 0.4785, 0.389]], "relaxed_in": "r²SCAN", "starting_structure": "a calculated one from the Alexandria database"}, "values": {"band_gap_eV": 3.67, "gap_type": "indirect", "valence_top_at": "near k = (0.5, 0, 0.33)", "conduction_bottom_at": "near k = (0, 1, 0.38)", "least_direct_gap_eV": 4.01, "least_direct_gap_at": "near k = (0, 0.29, 0.24)", "band_gap_with_spin_orbit_eV": 3.63, "least_direct_gap_with_spin_orbit_eV": 3.93}, "ground_state": {"method": "r²SCAN", "program": "dft", "energy_above_hull_meV_per_atom": 102, "band_gap_eV": 2.71, "band_gap_with_spin_orbit_eV": 2.67, "magnetic_order": "none"}, "notes_on_the_results": {"notes": ["The remaining notes are on the crystal's structure and ground state.", "The crystal lies 102 meV per atom above another structure of this formula, a measured one (COD 9009627) in space group I4_1/a."]}, "run_times": {"this_property": ["HSE06 single point with band energies, 2 runs (12 atoms): 20 s (36 k-points, bands at 3 k-points) and 41 s (72 k-points, bands at 8 k-points) on 16 vCPUs (AMD EPYC).", "HSE06+SOC single point with band energies (12 atoms, 36 k-points, bands at 3 k-points): 2.4 min on 16 vCPUs (AMD EPYC).", "Together these used 54 vCPU-minutes."]}}